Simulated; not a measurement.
{"material": "amorphous La₀.₇Ga₀.₃O₁.₅ on 4H-SiC", "family": "amorphous insulators on GaN and silicon carbide", "design": {"channel": "4H-SiC", "host": "La", "guest": "Ga", "share": 0.3, "nitrogen": 0}, "what": "one periodic stack of amorphous La₀.₇Ga₀.₃O₁.₅ and 4H-SiC(0001), with two interfaces", "formula": "Ga11La25C120H24O66Si120", "method": "Quenched from the melt with the learned potential PET-MAD, and partly relaxed in r²SCAN with the channel's inner planes held. The barriers use this stack's line-up, HSE06 edges for the channel, and dielectric-dependent PBE0 edges for the vibrating glass. The channel is two mirrored halves, whose backs are capped with hydrogen and face each other across a gap.", "check_against_measurements": {"summary": "Barriers for holes were compared with 18 photoemission values from three groups, mostly of simple oxides on GaN. A change of insulator within one group's values was 0.63 eV off, against 1.03 eV for predicting no change, but among the metal oxides alone it was hardly better than predicting no change. Barriers for electrons failed the same check (1.6 eV off, no better than no change), and oxynitrides, the interface's own dipole and the other properties are unchecked.", "properties": {"barrier for holes": {"bar": "missed, with an error in a change of 0.63 eV, where 0.5 was allowed and predicting no change gives 1.03", "least_change_taken_as_resolved": "0.65 eV"}}, "failed": {"barrier for electrons": "an error in a change of 1.63 eV, against a bar of 0.50 and 1.60 for predicting no change"}}, "known_limit": "Against 12 measured cases on GaN and SiC, ten of this method's conduction edges were within about 0.8 eV, as often high as low. MgO's was about 3 eV too low, and that of an oxide of Al and Ti 1.5 eV too high. So a change in the barrier for electrons between insulators was no better than predicting none.", "caveats": ["By our own rule, a cell is partly crystallised if its cations' strongest Bragg peak is over half a perfect crystal's. Glassy ones have 0.15 to 0.4 of it, and some lie between.", "The hybrid's gaps of these glasses can miss those of real films by about 2 eV either way. Silica's is 9.9 eV against a measured 8.9 (Afanas'ev and Stesmans, 2000), and MgO's barriers on GaN are 2.3 eV for holes and 0.1 for electrons, against a measured 1.2 and 2.8 (Supardan and colleagues, 2019)."], "quench_ps": 13.8, "partly_crystallised": false, "strongest_bragg_peak_of_the_cations": 0.435, "barriers_ev": {"electrons": -0.67, "holes": 2.839}, "r2scan_gap_at_one_k_point_ev": 1.639, "largest_force_left_ev_angstrom": 0.999, "structure_from_learned_potential": {"lattice_angstrom": [[9.228, 5.328, 0.0], [-9.228, 5.328, 0.0], [0.0, 0.0, 45.375]], "sites_fractional": [["Si", 0.9979, 0.5006, 0.6031], ["Si", 0.1652, 0.8336, 0.6047], ["Si", 0.9964, 0.9981, 0.6044], ["Si", 0.1661, 0.3326, 0.6034], ["Si", 0.3309, 0.6676, 0.6023], ["Si", 0.3308, 0.1667, 0.6052], ["Si", 0.497, 0.5053, 0.6034], ["Si", 0.6648, 0.8357, 0.6046], ["Si", 0.499, 0.0026, 0.6052], ["Si", 0.6649, 0.3339, 0.6044], ["Si", 0.8338, 0.6637, 0.6043], ["Si", 0.829, 0.1645, 0.6048], ["C", 0.1644, 0.6674, 0.5895], ["C", 0.3324, 0.0008, 0.5907], ["C", 0.1646, 0.1644, 0.59], ["C", 0.3311, 0.5009, 0.5889], ["C", 0.4997, 0.8356, 0.59], ["C", 0.498, 0.3356, 0.591], ["C", 0.6677, 0.6696, 0.5907], ["C", 0.8307, 0.9997, 0.5901], ["C", 0.665, 0.1678, 0.5903], ["C", 0.8307, 0.4982, 0.5893], ["C", 0.9982, 0.832, 0.5902], ["C", 0.9972, 0.3319, 0.5904], ["Si", 0.1661, 0.667, 0.5483], ["Si", 0.3332, 0.0002, 0.5491], ["Si", 0.1663, 0.1658, 0.5488], ["Si", 0.3329, 0.4999, 0.5481], ["Si", 0.5004, 0.8343, 0.5486], ["Si", 0.4994, 0.3335, 0.549], ["Si", 0.6672, 0.6676, 0.5488], ["Si", 0.8327, 0.9999, 0.5488], ["Si", 0.6664, 0.1669, 0.5489], ["Si", 0.8327, 0.4995, 0.5483], ["Si", 0.9997, 0.8331, 0.5488], ["Si", 0.9991, 0.3327, 0.5488], ["C", 0.1667, 0.5, 0.5347], ["C", 0.3333, 0.8333, 0.5347], ["C", 0.1667, 1.0, 0.5347], ["C", 0.3333, 0.3333, 0.5347], ["C", 0.5, 0.6667, 0.5347], ["C", 0.5, 0.1667, 0.5347], ["C", 0.6667, 0.5, 0.5347], ["C", 0.8333, 0.8333, 0.5347], ["C", 0.6667, 1.0, 0.5347], ["C", 0.8333, 0.3333, 0.5347], ["C", 0.0, 0.6667, 0.5347], ["C", 0.0, 0.1667, 0.5347], ["Si", 0.1667, 0.5, 0.493], ["Si", 0.3333, 0.8333, 0.493], ["Si", 0.1667, 1.0, 0.493], ["Si", 0.3333, 0.3333, 0.493], ["Si", 0.5, 0.6667, 0.493], ["Si", 0.5, 0.1667, 0.493], ["Si", 0.6667, 0.5, 0.493], ["Si", 0.8333, 0.8333, 0.493], ["Si", 0.6667, 1.0, 0.493], ["Si", 0.8333, 0.3333, 0.493], ["Si", 0.0, 0.6667, 0.493], ["Si", 0.0, 0.1667, 0.493], ["C", 0.1667, 0.6667, 0.4791], ["C", 0.3333, 0.0, 0.4791], ["C", 0.1667, 0.1667, 0.4791], ["C", 0.3333, 0.5, 0.4791], ["C", 0.5, 0.8333, 0.4791], ["C", 0.5, 0.3333, 0.4791], ["C", 0.6667, 0.6667, 0.4791], ["C", 0.8333, 0.0, 0.4791], ["C", 0.6667, 0.1667, 0.4791], ["C", 0.8333, 0.5, 0.4791], ["C", 0.0, 0.8333, 0.4791], ["C", 0.0, 0.3333, 0.4791], ["Si", 0.1667, 0.6667, 0.4375], ["Si", 0.3333, 0.0, 0.4375], ["Si", 0.1667, 0.1667, 0.4375], ["Si", 0.3333, 0.5, 0.4375], ["Si", 0.5, 0.8333, 0.4375], ["Si", 0.5, 0.3333, 0.4375], ["Si", 0.6667, 0.6667, 0.4375], ["Si", 0.8333, 0.0, 0.4375], ["Si", 0.6667, 0.1667, 0.4375], ["Si", 0.8333, 0.5, 0.4375], ["Si", 0.0, 0.8333, 0.4375], ["Si", 0.0, 0.3333, 0.4375], ["C", 1.0, 0.5, 0.4237], ["C", 0.1667, 0.8333, 0.4237], ["C", 0.0, 0.0, 0.4237], ["C", 0.1667, 0.3333, 0.4237], ["C", 0.3333, 0.6667, 0.4237], ["C", 0.3333, 0.1667, 0.4237], ["C", 0.5, 0.5, 0.4237], ["C", 0.6667, 0.8333, 0.4237], ["C", 0.5, 1.0, 0.4237], ["C", 0.6667, 0.3333, 0.4237], ["C", 0.8333, 0.6667, 0.4237], ["C", 0.8333, 0.1667, 0.4237], ["Si", 1.0, 0.5, 0.382], ["Si", 0.1667, 0.8333, 0.382], ["Si", 0.0, 0.0, 0.382], ["Si", 0.1667, 0.3333, 0.382], ["Si", 0.3333, 0.6667, 0.382], ["Si", 0.3333, 0.1667, 0.382], ["Si", 0.5, 0.5, 0.382], ["Si", 0.6667, 0.8333, 0.382], ["Si", 0.5, 1.0, 0.382], ["Si", 0.6667, 0.3333, 0.382], ["Si", 0.8333, 0.6667, 0.382], ["Si", 0.8333, 0.1667, 0.382], ["C", 0.1667, 0.6667, 0.3681], ["C", 0.3333, 0.0, 0.3681], ["C", 0.1667, 0.1667, 0.3681], ["C", 0.3333, 0.5, 0.3681], ["C", 0.5, 0.8333, 0.3681], ["C", 0.5, 0.3333, 0.3681], ["C", 0.6667, 0.6667, 0.3681], ["C", 0.8333, 0.0, 0.3681], ["C", 0.6667, 0.1667, 0.3681], ["C", 0.8333, 0.5, 0.3681], ["C", 0.0, 0.8333, 0.3681], ["C", 0.0, 0.3333, 0.3681], ["H", 0.1667, 0.6667, 0.3445], ["H", 0.3333, 0.0, 0.3445], ["H", 0.1667, 0.1667, 0.3445], ["H", 0.3333, 0.5, 0.3445], ["H", 0.5, 0.8333, 0.3445], ["H", 0.5, 0.3333, 0.3445], ["H", 0.6667, 0.6667, 0.3445], ["H", 0.8333, 0.0, 0.3445], ["H", 0.6667, 0.1667, 0.3445], ["H", 0.8333, 0.5, 0.3445], ["H", 0.0, 0.8333, 0.3445], ["H", 0.0, 0.3333, 0.3445], ["Si", 0.0074, 0.5005, 0.0012], ["Si", 0.1698, 0.8326, 0.999], ["Si", 0.9997, 0.9997, 0.9999], ["Si", 0.1605, 0.3275, 0.9999], ["Si", 0.3352, 0.6675, 0.9987], ["Si", 0.3305, 0.1642, 0.0005], ["Si", 0.5022, 0.4995, 0.9979], ["Si", 0.6675, 0.8387, 0.9992], ["Si", 0.5017, 0.01, 0.0004], ["Si", 0.674, 0.3381, 0.0009], ["Si", 0.8391, 0.6675, 0.9989], ["Si", 0.8311, 0.1691, 0.001], ["C", 0.1712, 0.6685, 0.014], ["C", 0.3321, 0.9999, 0.0144], ["C", 0.1653, 0.1653, 0.0143], ["C", 0.3334, 0.4982, 0.0122], ["C", 0.5004, 0.8373, 0.0129], ["C", 0.5018, 0.3338, 0.013], ["C", 0.6688, 0.6685, 0.012], ["C", 0.8338, 0.0017, 0.0138], ["C", 0.6678, 0.1706, 0.0152], ["C", 0.8393, 0.5036, 0.0143], ["C", 0.0025, 0.834, 0.0132], ["C", 0.9995, 0.3319, 0.015], ["Si", 0.1679, 0.6674, 0.0554], ["Si", 0.3328, 0.9996, 0.0556], ["Si", 0.1662, 0.1663, 0.0556], ["Si", 0.3334, 0.4997, 0.0546], ["Si", 0.4998, 0.8339, 0.0549], ["Si", 0.5002, 0.3336, 0.055], ["Si", 0.667, 0.6669, 0.0546], ["Si", 0.8333, 0.0, 0.0554], ["Si", 0.6667, 0.1673, 0.056], ["Si", 0.8345, 0.5009, 0.0556], ["Si", 0.0005, 0.8333, 0.0551], ["Si", 1.0, 0.333, 0.0559], ["C", 0.1667, 0.5, 0.0692], ["C", 0.3333, 0.8333, 0.0692], ["C", 0.1667, 1.0, 0.0692], ["C", 0.3333, 0.3333, 0.0692], ["C", 0.5, 0.6667, 0.0692], ["C", 0.5, 0.1667, 0.0692], ["C", 0.6667, 0.5, 0.0692], ["C", 0.8333, 0.8333, 0.0692], ["C", 0.6667, 1.0, 0.0692], ["C", 0.8333, 0.3333, 0.0692], ["C", 0.0, 0.6667, 0.0692], ["C", 0.0, 0.1667, 0.0692], ["Si", 0.1667, 0.5, 0.111], ["Si", 0.3333, 0.8333, 0.111], ["Si", 0.1667, 1.0, 0.111], ["Si", 0.3333, 0.3333, 0.111], ["Si", 0.5, 0.6667, 0.111], ["Si", 0.5, 0.1667, 0.111], ["Si", 0.6667, 0.5, 0.111], ["Si", 0.8333, 0.8333, 0.111], ["Si", 0.6667, 1.0, 0.111], ["Si", 0.8333, 0.3333, 0.111], ["Si", 0.0, 0.6667, 0.111], ["Si", 0.0, 0.1667, 0.111], ["C", 0.1667, 0.6667, 0.1249], ["C", 0.3333, 0.0, 0.1249], ["C", 0.1667, 0.1667, 0.1249], ["C", 0.3333, 0.5, 0.1249], ["C", 0.5, 0.8333, 0.1249], ["C", 0.5, 0.3333, 0.1249], ["C", 0.6667, 0.6667, 0.1249], ["C", 0.8333, 0.0, 0.1249], ["C", 0.6667, 0.1667, 0.1249], ["C", 0.8333, 0.5, 0.1249], ["C", 0.0, 0.8333, 0.1249], ["C", 0.0, 0.3333, 0.1249], ["Si", 0.1667, 0.6667, 0.1665], ["Si", 0.3333, 0.0, 0.1665], ["Si", 0.1667, 0.1667, 0.1665], ["Si", 0.3333, 0.5, 0.1665], ["Si", 0.5, 0.8333, 0.1665], ["Si", 0.5, 0.3333, 0.1665], ["Si", 0.6667, 0.6667, 0.1665], ["Si", 0.8333, 0.0, 0.1665], ["Si", 0.6667, 0.1667, 0.1665], ["Si", 0.8333, 0.5, 0.1665], ["Si", 0.0, 0.8333, 0.1665], ["Si", 0.0, 0.3333, 0.1665], ["C", 1.0, 0.5, 0.1802], ["C", 0.1667, 0.8333, 0.1802], ["C", 0.0, 0.0, 0.1802], ["C", 0.1667, 0.3333, 0.1802], ["C", 0.3333, 0.6667, 0.1802], ["C", 0.3333, 0.1667, 0.1802], ["C", 0.5, 0.5, 0.1802], ["C", 0.6667, 0.8333, 0.1802], ["C", 0.5, 1.0, 0.1802], ["C", 0.6667, 0.3333, 0.1802], ["C", 0.8333, 0.6667, 0.1802], ["C", 0.8333, 0.1667, 0.1802], ["Si", 1.0, 0.5, 0.222], ["Si", 0.1667, 0.8333, 0.222], ["Si", 0.0, 0.0, 0.222], ["Si", 0.1667, 0.3333, 0.222], ["Si", 0.3333, 0.6667, 0.222], ["Si", 0.3333, 0.1667, 0.222], ["Si", 0.5, 0.5, 0.222], ["Si", 0.6667, 0.8333, 0.222], ["Si", 0.5, 1.0, 0.222], ["Si", 0.6667, 0.3333, 0.222], ["Si", 0.8333, 0.6667, 0.222], ["Si", 0.8333, 0.1667, 0.222], ["C", 0.1667, 0.6667, 0.2359], ["C", 0.3333, 0.0, 0.2359], ["C", 0.1667, 0.1667, 0.2359], ["C", 0.3333, 0.5, 0.2359], ["C", 0.5, 0.8333, 0.2359], ["C", 0.5, 0.3333, 0.2359], ["C", 0.6667, 0.6667, 0.2359], ["C", 0.8333, 0.0, 0.2359], ["C", 0.6667, 0.1667, 0.2359], ["C", 0.8333, 0.5, 0.2359], ["C", 0.0, 0.8333, 0.2359], ["C", 0.0, 0.3333, 0.2359], ["H", 0.1667, 0.6667, 0.2594], ["H", 0.3333, 0.0, 0.2594], ["H", 0.1667, 0.1667, 0.2594], ["H", 0.3333, 0.5, 0.2594], ["H", 0.5, 0.8333, 0.2594], ["H", 0.5, 0.3333, 0.2594], ["H", 0.6667, 0.6667, 0.2594], ["H", 0.8333, 0.0, 0.2594], ["H", 0.6667, 0.1667, 0.2594], ["H", 0.8333, 0.5, 0.2594], ["H", 0.0, 0.8333, 0.2594], ["H", 0.0, 0.3333, 0.2594], ["Ga", 0.2671, 0.4066, 0.7954], ["O", 0.834, 0.6474, 0.6402], ["O", 0.8096, 0.6908, 0.8485], ["La", 0.2217, 0.2295, 0.8627], ["O", 0.9447, 0.4197, 0.6893], ["O", 0.7344, 0.2923, 0.8986], ["La", 0.5051, 0.0343, 0.7244], ["La", 0.4774, 0.3658, 0.6751], ["O", 0.9568, 0.9345, 0.8146], ["Ga", 0.83, 0.4672, 0.663], ["O", 0.6918, 0.3508, 0.9649], ["O", 0.6171, 0.1204, 0.7772], ["O", 0.5054, 0.4964, 0.9614], ["O", 0.2719, 0.2301, 0.911], ["O", 0.3997, 0.0121, 0.9059], ["O", 0.274, 0.9191, 0.7068], ["O", 0.9798, 0.6571, 0.792], ["O", 0.9752, 0.7316, 0.7069], ["O", 0.0928, 0.0547, 0.7549], ["O", 0.72, 0.4908, 0.6922], ["La", 0.9354, 0.131, 0.9315], ["O", 0.2396, 0.9571, 0.7968], ["O", 0.6669, 0.3418, 0.6406], ["O", 0.3413, 0.6665, 0.9625], ["O", 0.6818, 0.5051, 0.9102], ["Ga", 0.2555, 0.2171, 0.7384], ["La", 0.1513, 0.9956, 0.6761], ["La", 0.7146, 0.7162, 0.929], ["O", 0.2102, 0.0016, 0.8623], ["La", 0.832, 0.9261, 0.8588], ["O", 0.2748, 0.3838, 0.7554], ["La", 0.5077, 0.254, 0.9314], ["O", 0.5062, 0.0377, 0.9649], ["O", 0.1702, 0.3302, 0.6385], ["Ga", 0.1236, 0.0418, 0.7946], ["O", 0.6214, 0.8077, 0.8344], ["Ga", 0.7059, 0.1434, 0.8747], ["O", 0.4855, 0.6712, 0.9037], ["Ga", 0.0225, 0.3866, 0.8554], ["O", 0.1411, 0.4244, 0.8215], ["O", 0.253, 0.23, 0.808], ["Ga", 0.7871, 0.5911, 0.7303], ["O", 0.9929, 0.5066, 0.6389], ["Ga", 0.3747, 0.9836, 0.8657], ["O", 0.5077, 0.011, 0.6408], ["La", 0.4739, 0.2109, 0.7938], ["La", 0.3908, 0.6252, 0.7337], ["O", 0.8476, 0.6628, 0.9626], ["O", 0.8221, 0.1717, 0.9653], ["O", 0.818, 0.1497, 0.6407], ["O", 0.9879, 0.9903, 0.64], ["Ga", 0.6329, 0.9827, 0.664], ["La", 0.3072, 0.4666, 0.9315], ["La", 0.5156, 0.8947, 0.7992], ["La", 0.0664, 0.764, 0.8354], ["O", 0.3256, 0.8059, 0.8484], ["O", 0.8253, 0.4519, 0.7469], ["Ga", 0.4378, 0.6449, 0.6665], ["La", 0.853, 0.0376, 0.742], ["O", 0.0226, 0.4962, 0.9658], ["O", 0.1739, 0.831, 0.9631], ["O", 0.267, 0.5246, 0.6893], ["O", 0.555, 0.1174, 0.8483], ["O", 0.6571, 0.8375, 0.6415], ["O", 0.1494, 0.4108, 0.8856], ["O", 0.6672, 0.8502, 0.9629], ["La", 0.7887, 0.7643, 0.6787], ["O", 0.2446, 0.229, 0.6986], ["O", 0.139, 0.3087, 0.9641], ["O", 0.9379, 0.9999, 0.6988], ["O", 0.3327, 0.1698, 0.641], ["O", 0.7204, 0.0777, 0.6995], ["O", 0.1645, 0.8334, 0.6403], ["La", 0.1743, 0.6777, 0.6781], ["O", 0.1449, 0.5959, 0.7349], ["La", 0.6823, 0.4482, 0.8608], ["O", 0.4347, 0.5832, 0.7999], ["La", 0.8755, 0.4028, 0.7929], ["O", 0.9957, 0.9987, 0.9637], ["O", 0.3887, 0.8347, 0.7557], ["La", 0.4863, 0.8744, 0.9314], ["O", 0.671, 0.8474, 0.7695], ["O", 0.417, 0.1979, 0.7449], ["O", 0.8795, 0.1905, 0.8537], ["Ga", 0.9679, 0.4293, 0.729], ["La", 0.1363, 0.7986, 0.7508], ["O", 0.5482, 0.6105, 0.6947], ["La", 0.7103, 0.683, 0.7971], ["O", 0.32, 0.1559, 0.9648], ["La", 0.8803, 0.4873, 0.9317], ["O", 0.476, 0.8216, 0.6882], ["O", 0.4927, 0.5247, 0.6391], ["O", 0.9478, 0.28, 0.7525], ["O", 0.9316, 0.9254, 0.905], ["O", 0.7025, 0.9988, 0.8977], ["La", 0.0169, 0.2446, 0.6753], ["O", 0.9389, 0.4979, 0.8492], ["La", 0.158, 0.975, 0.9288], ["La", 0.4028, 0.6232, 0.8545], ["O", 0.6719, 0.4298, 0.8069], ["O", 0.3275, 0.6707, 0.6378], ["O", 0.4414, 0.4179, 0.8569]]}, "structure_after_r2scan": {"lattice_angstrom": [[9.228, 5.328, 0.0], [-9.228, 5.328, 0.0], [0.0, 0.0, 45.375]], "sites_fractional": [["Si", 0.9959, 0.4992, 0.6024], ["Si", 0.1631, 0.8324, 0.6046], ["Si", 0.995, 0.9976, 0.604], ["Si", 0.1661, 0.3331, 0.6036], ["Si", 0.328, 0.6682, 0.601], ["Si", 0.3303, 0.167, 0.6053], ["Si", 0.4989, 0.5078, 0.603], ["Si", 0.6631, 0.8343, 0.6019], ["Si", 0.4976, 0.0005, 0.605], ["Si", 0.6621, 0.3314, 0.603], ["Si", 0.8306, 0.6605, 0.6048], ["Si", 0.8273, 0.1634, 0.6041], ["C", 0.1617, 0.6667, 0.5892], ["C", 0.3311, 0.0003, 0.5912], ["C", 0.1636, 0.1644, 0.5904], ["C", 0.3308, 0.5014, 0.5893], ["C", 0.4971, 0.8345, 0.5892], ["C", 0.4959, 0.3358, 0.591], ["C", 0.6678, 0.6688, 0.59], ["C", 0.8306, 0.9998, 0.5897], ["C", 0.663, 0.1653, 0.5899], ["C", 0.8291, 0.4971, 0.5892], ["C", 0.9959, 0.8307, 0.5908], ["C", 0.9966, 0.3311, 0.5906], ["Si", 0.1655, 0.6669, 0.548], ["Si", 0.3329, 0.0001, 0.5491], ["Si", 0.1662, 0.1659, 0.5488], ["Si", 0.3329, 0.4998, 0.5481], ["Si", 0.4997, 0.8341, 0.548], ["Si", 0.4989, 0.3337, 0.5488], ["Si", 0.6676, 0.6672, 0.5483], ["Si", 0.8331, 0.0001, 0.5483], ["Si", 0.666, 0.1661, 0.5486], ["Si", 0.8327, 0.4996, 0.5481], ["Si", 0.9992, 0.8328, 0.5489], ["Si", 0.9989, 0.3323, 0.5487], ["C", 0.1667, 0.5, 0.5347], ["C", 0.3333, 0.8333, 0.5347], ["C", 0.1667, 1.0, 0.5347], ["C", 0.3333, 0.3333, 0.5347], ["C", 0.5, 0.6667, 0.5347], ["C", 0.5, 0.1667, 0.5347], ["C", 0.6667, 0.5, 0.5347], ["C", 0.8333, 0.8333, 0.5347], ["C", 0.6667, 1.0, 0.5347], ["C", 0.8333, 0.3333, 0.5347], ["C", 0.0, 0.6667, 0.5347], ["C", 0.0, 0.1667, 0.5347], ["Si", 0.1667, 0.5, 0.493], ["Si", 0.3333, 0.8333, 0.493], ["Si", 0.1667, 1.0, 0.493], ["Si", 0.3333, 0.3333, 0.493], ["Si", 0.5, 0.6667, 0.493], ["Si", 0.5, 0.1667, 0.493], ["Si", 0.6667, 0.5, 0.493], ["Si", 0.8333, 0.8333, 0.493], ["Si", 0.6667, 1.0, 0.493], ["Si", 0.8333, 0.3333, 0.493], ["Si", 0.0, 0.6667, 0.493], ["Si", 0.0, 0.1667, 0.493], ["C", 0.1667, 0.6667, 0.4791], ["C", 0.3333, 0.0, 0.4791], ["C", 0.1667, 0.1667, 0.4791], ["C", 0.3333, 0.5, 0.4791], ["C", 0.5, 0.8333, 0.4791], ["C", 0.5, 0.3333, 0.4791], ["C", 0.6667, 0.6667, 0.4791], ["C", 0.8333, 0.0, 0.4791], ["C", 0.6667, 0.1667, 0.4791], ["C", 0.8333, 0.5, 0.4791], ["C", 0.0, 0.8333, 0.4791], ["C", 0.0, 0.3333, 0.4791], ["Si", 0.1667, 0.6667, 0.4375], ["Si", 0.3333, 0.0, 0.4375], ["Si", 0.1667, 0.1667, 0.4375], ["Si", 0.3333, 0.5, 0.4375], ["Si", 0.5, 0.8333, 0.4375], ["Si", 0.5, 0.3333, 0.4375], ["Si", 0.6667, 0.6667, 0.4375], ["Si", 0.8333, 0.0, 0.4375], ["Si", 0.6667, 0.1667, 0.4375], ["Si", 0.8333, 0.5, 0.4375], ["Si", 0.0, 0.8333, 0.4375], ["Si", 0.0, 0.3333, 0.4375], ["C", 1.0, 0.5, 0.4237], ["C", 0.1667, 0.8333, 0.4237], ["C", 0.0, 0.0, 0.4237], ["C", 0.1667, 0.3333, 0.4237], ["C", 0.3333, 0.6667, 0.4237], ["C", 0.3333, 0.1667, 0.4237], ["C", 0.5, 0.5, 0.4237], ["C", 0.6667, 0.8333, 0.4237], ["C", 0.5, 1.0, 0.4237], ["C", 0.6667, 0.3333, 0.4237], ["C", 0.8333, 0.6667, 0.4237], ["C", 0.8333, 0.1667, 0.4237], ["Si", 1.0, 0.5, 0.382], ["Si", 0.1667, 0.8333, 0.382], ["Si", 0.0, 0.0, 0.382], ["Si", 0.1667, 0.3333, 0.382], ["Si", 0.3333, 0.6667, 0.382], ["Si", 0.3333, 0.1667, 0.382], ["Si", 0.5, 0.5, 0.382], ["Si", 0.6667, 0.8333, 0.382], ["Si", 0.5, 1.0, 0.382], ["Si", 0.6667, 0.3333, 0.382], ["Si", 0.8333, 0.6667, 0.382], ["Si", 0.8333, 0.1667, 0.382], ["C", 0.1667, 0.6667, 0.3681], ["C", 0.3333, 0.0, 0.3681], ["C", 0.1667, 0.1667, 0.3681], ["C", 0.3333, 0.5, 0.3681], ["C", 0.5, 0.8333, 0.3681], ["C", 0.5, 0.3333, 0.3681], ["C", 0.6667, 0.6667, 0.3681], ["C", 0.8333, 0.0, 0.3681], ["C", 0.6667, 0.1667, 0.3681], ["C", 0.8333, 0.5, 0.3681], ["C", 0.0, 0.8333, 0.3681], ["C", 0.0, 0.3333, 0.3681], ["H", 0.1667, 0.6667, 0.3445], ["H", 0.3333, 0.0, 0.3445], ["H", 0.1667, 0.1667, 0.3445], ["H", 0.3333, 0.5, 0.3445], ["H", 0.5, 0.8333, 0.3445], ["H", 0.5, 0.3333, 0.3445], ["H", 0.6667, 0.6667, 0.3445], ["H", 0.8333, 0.0, 0.3445], ["H", 0.6667, 0.1667, 0.3445], ["H", 0.8333, 0.5, 0.3445], ["H", 0.0, 0.8333, 0.3445], ["H", 0.0, 0.3333, 0.3445], ["Si", 0.0073, 0.5, 0.0014], ["Si", 0.169, 0.8318, 0.9994], ["Si", 0.9998, 0.9995, 0.0005], ["Si", 0.1596, 0.3267, 0.0003], ["Si", 0.3344, 0.6671, 0.999], ["Si", 0.3304, 0.164, 0.0009], ["Si", 0.5009, 0.4988, 0.9982], ["Si", 0.6674, 0.8389, 0.9995], ["Si", 0.5011, 0.0091, 0.0007], ["Si", 0.6726, 0.3371, 0.0012], ["Si", 0.8382, 0.6679, 0.9995], ["Si", 0.8308, 0.1691, 0.0015], ["C", 0.1706, 0.6681, 0.0142], ["C", 0.3317, 0.9994, 0.0145], ["C", 0.1655, 0.1652, 0.0145], ["C", 0.3324, 0.4976, 0.0123], ["C", 0.5, 0.8367, 0.013], ["C", 0.5012, 0.3336, 0.0131], ["C", 0.6678, 0.6682, 0.0121], ["C", 0.8338, 0.0016, 0.014], ["C", 0.6671, 0.1699, 0.0153], ["C", 0.8387, 0.503, 0.0142], ["C", 0.002, 0.8337, 0.0135], ["C", 0.9992, 0.3318, 0.0152], ["Si", 0.1678, 0.6673, 0.0555], ["Si", 0.3327, 0.9995, 0.0556], ["Si", 0.1662, 0.1662, 0.0557], ["Si", 0.333, 0.4994, 0.0547], ["Si", 0.4998, 0.8339, 0.055], ["Si", 0.5, 0.3335, 0.0551], ["Si", 0.6668, 0.6669, 0.0547], ["Si", 0.8334, 0.0002, 0.0555], ["Si", 0.6665, 0.1672, 0.0561], ["Si", 0.8345, 0.5006, 0.0556], ["Si", 0.0005, 0.8332, 0.0552], ["Si", 0.9998, 0.333, 0.056], ["C", 0.1667, 0.5, 0.0692], ["C", 0.3333, 0.8333, 0.0692], ["C", 0.1667, 1.0, 0.0692], ["C", 0.3333, 0.3333, 0.0692], ["C", 0.5, 0.6667, 0.0692], ["C", 0.5, 0.1667, 0.0692], ["C", 0.6667, 0.5, 0.0692], ["C", 0.8333, 0.8333, 0.0692], ["C", 0.6667, 1.0, 0.0692], ["C", 0.8333, 0.3333, 0.0692], ["C", 0.0, 0.6667, 0.0692], ["C", 0.0, 0.1667, 0.0692], ["Si", 0.1667, 0.5, 0.111], ["Si", 0.3333, 0.8333, 0.111], ["Si", 0.1667, 1.0, 0.111], ["Si", 0.3333, 0.3333, 0.111], ["Si", 0.5, 0.6667, 0.111], ["Si", 0.5, 0.1667, 0.111], ["Si", 0.6667, 0.5, 0.111], ["Si", 0.8333, 0.8333, 0.111], ["Si", 0.6667, 1.0, 0.111], ["Si", 0.8333, 0.3333, 0.111], ["Si", 0.0, 0.6667, 0.111], ["Si", 0.0, 0.1667, 0.111], ["C", 0.1667, 0.6667, 0.1249], ["C", 0.3333, 0.0, 0.1249], ["C", 0.1667, 0.1667, 0.1249], ["C", 0.3333, 0.5, 0.1249], ["C", 0.5, 0.8333, 0.1249], ["C", 0.5, 0.3333, 0.1249], ["C", 0.6667, 0.6667, 0.1249], ["C", 0.8333, 0.0, 0.1249], ["C", 0.6667, 0.1667, 0.1249], ["C", 0.8333, 0.5, 0.1249], ["C", 0.0, 0.8333, 0.1249], ["C", 0.0, 0.3333, 0.1249], ["Si", 0.1667, 0.6667, 0.1665], ["Si", 0.3333, 0.0, 0.1665], ["Si", 0.1667, 0.1667, 0.1665], ["Si", 0.3333, 0.5, 0.1665], ["Si", 0.5, 0.8333, 0.1665], ["Si", 0.5, 0.3333, 0.1665], ["Si", 0.6667, 0.6667, 0.1665], ["Si", 0.8333, 0.0, 0.1665], ["Si", 0.6667, 0.1667, 0.1665], ["Si", 0.8333, 0.5, 0.1665], ["Si", 0.0, 0.8333, 0.1665], ["Si", 0.0, 0.3333, 0.1665], ["C", 1.0, 0.5, 0.1802], ["C", 0.1667, 0.8333, 0.1802], ["C", 0.0, 0.0, 0.1802], ["C", 0.1667, 0.3333, 0.1802], ["C", 0.3333, 0.6667, 0.1802], ["C", 0.3333, 0.1667, 0.1802], ["C", 0.5, 0.5, 0.1802], ["C", 0.6667, 0.8333, 0.1802], ["C", 0.5, 1.0, 0.1802], ["C", 0.6667, 0.3333, 0.1802], ["C", 0.8333, 0.6667, 0.1802], ["C", 0.8333, 0.1667, 0.1802], ["Si", 1.0, 0.5, 0.222], ["Si", 0.1667, 0.8333, 0.222], ["Si", 0.0, 0.0, 0.222], ["Si", 0.1667, 0.3333, 0.222], ["Si", 0.3333, 0.6667, 0.222], ["Si", 0.3333, 0.1667, 0.222], ["Si", 0.5, 0.5, 0.222], ["Si", 0.6667, 0.8333, 0.222], ["Si", 0.5, 1.0, 0.222], ["Si", 0.6667, 0.3333, 0.222], ["Si", 0.8333, 0.6667, 0.222], ["Si", 0.8333, 0.1667, 0.222], ["C", 0.1667, 0.6667, 0.2359], ["C", 0.3333, 0.0, 0.2359], ["C", 0.1667, 0.1667, 0.2359], ["C", 0.3333, 0.5, 0.2359], ["C", 0.5, 0.8333, 0.2359], ["C", 0.5, 0.3333, 0.2359], ["C", 0.6667, 0.6667, 0.2359], ["C", 0.8333, 0.0, 0.2359], ["C", 0.6667, 0.1667, 0.2359], ["C", 0.8333, 0.5, 0.2359], ["C", 0.0, 0.8333, 0.2359], ["C", 0.0, 0.3333, 0.2359], ["H", 0.1667, 0.6667, 0.2594], ["H", 0.3333, 0.0, 0.2594], ["H", 0.1667, 0.1667, 0.2594], ["H", 0.3333, 0.5, 0.2594], ["H", 0.5, 0.8333, 0.2594], ["H", 0.5, 0.3333, 0.2594], ["H", 0.6667, 0.6667, 0.2594], ["H", 0.8333, 0.0, 0.2594], ["H", 0.6667, 0.1667, 0.2594], ["H", 0.8333, 0.5, 0.2594], ["H", 0.0, 0.8333, 0.2594], ["H", 0.0, 0.3333, 0.2594], ["Ga", 0.2616, 0.4135, 0.7938], ["O", 0.8228, 0.6383, 0.6411], ["O", 0.8107, 0.6928, 0.8488], ["La", 0.2248, 0.2322, 0.8624], ["O", 0.954, 0.4249, 0.6889], ["O", 0.7412, 0.2959, 0.8993], ["La", 0.5124, 0.0672, 0.7254], ["La", 0.4623, 0.373, 0.6753], ["O", 0.9638, 0.9336, 0.8152], ["Ga", 0.8191, 0.4472, 0.6608], ["O", 0.6884, 0.3499, 0.9651], ["O", 0.6148, 0.1294, 0.7768], ["O", 0.5023, 0.4959, 0.9615], ["O", 0.2687, 0.2304, 0.9107], ["O", 0.3967, 0.0094, 0.9056], ["O", 0.2767, 0.9146, 0.7047], ["O", 0.0134, 0.6616, 0.7919], ["O", 0.9498, 0.7217, 0.7032], ["O", 0.0866, 0.0646, 0.7547], ["O", 0.6899, 0.4059, 0.6925], ["La", 0.9298, 0.1262, 0.933], ["O", 0.2442, 0.9651, 0.7944], ["O", 0.658, 0.3313, 0.6389], ["O", 0.3413, 0.6669, 0.9627], ["O", 0.6754, 0.5021, 0.9102], ["Ga", 0.2513, 0.2257, 0.7385], ["La", 0.1574, 0.9966, 0.6747], ["La", 0.7089, 0.7128, 0.9298], ["O", 0.225, 0.0125, 0.8592], ["La", 0.8357, 0.928, 0.8597], ["O", 0.2752, 0.3972, 0.7537], ["La", 0.5074, 0.2527, 0.9316], ["O", 0.5048, 0.0358, 0.9652], ["O", 0.1741, 0.336, 0.6391], ["Ga", 0.1245, 0.0472, 0.7937], ["O", 0.6255, 0.8128, 0.8337], ["Ga", 0.7154, 0.1477, 0.8758], ["O", 0.4833, 0.6711, 0.904], ["Ga", 0.0307, 0.3935, 0.8542], ["O", 0.1236, 0.4218, 0.8174], ["O", 0.2501, 0.2373, 0.8067], ["Ga", 0.7688, 0.5657, 0.7173], ["O", 0.99, 0.5029, 0.6385], ["Ga", 0.384, 0.9888, 0.8654], ["O", 0.5022, 0.001, 0.6411], ["La", 0.4726, 0.2203, 0.7955], ["La", 0.4193, 0.6457, 0.7333], ["O", 0.8462, 0.6646, 0.963], ["O", 0.8206, 0.1731, 0.9658], ["O", 0.8156, 0.148, 0.6407], ["O", 0.9843, 0.9911, 0.6402], ["Ga", 0.6419, 0.002, 0.6644], ["La", 0.3039, 0.4649, 0.9324], ["La", 0.5142, 0.9004, 0.7985], ["La", 0.0737, 0.7733, 0.8347], ["O", 0.331, 0.8111, 0.8476], ["O", 0.8386, 0.4993, 0.7468], ["Ga", 0.4606, 0.673, 0.6595], ["La", 0.8486, 0.0495, 0.7421], ["O", 0.0246, 0.4963, 0.9658], ["O", 0.1717, 0.8286, 0.9633], ["O", 0.3336, 0.5425, 0.6878], ["O", 0.5662, 0.1228, 0.8487], ["O", 0.6503, 0.8338, 0.6387], ["O", 0.1711, 0.4316, 0.8822], ["O", 0.6684, 0.8529, 0.9631], ["La", 0.7928, 0.7952, 0.6749], ["O", 0.2369, 0.2255, 0.6985], ["O", 0.1373, 0.3067, 0.9644], ["O", 0.9357, 0.0103, 0.6988], ["O", 0.331, 0.1711, 0.6416], ["O", 0.7198, 0.1026, 0.7002], ["O", 0.1593, 0.8282, 0.6407], ["La", 0.1704, 0.6662, 0.6762], ["O", 0.1537, 0.6033, 0.7306], ["La", 0.6886, 0.4492, 0.8614], ["O", 0.4317, 0.5878, 0.7996], ["La", 0.8812, 0.4141, 0.7929], ["O", 0.9961, 0.9975, 0.9642], ["O", 0.3974, 0.8467, 0.7539], ["La", 0.4838, 0.8735, 0.9323], ["O", 0.6739, 0.8481, 0.7685], ["O", 0.4156, 0.2119, 0.7458], ["O", 0.8954, 0.1948, 0.8572], ["Ga", 0.9651, 0.4445, 0.7287], ["La", 0.1433, 0.7998, 0.7496], ["O", 0.6231, 0.6125, 0.7093], ["La", 0.7, 0.6845, 0.8001], ["O", 0.3211, 0.1563, 0.965], ["La", 0.8802, 0.4943, 0.9336], ["O", 0.5365, 0.8263, 0.6877], ["O", 0.5051, 0.5398, 0.6394], ["O", 0.9369, 0.2948, 0.7528], ["O", 0.932, 0.9184, 0.905], ["O", 0.7024, 0.9967, 0.898], ["La", 0.0143, 0.2414, 0.6744], ["O", 0.942, 0.5006, 0.849], ["La", 0.1566, 0.9742, 0.9301], ["La", 0.4043, 0.6261, 0.8553], ["O", 0.6755, 0.4385, 0.8068], ["O", 0.3221, 0.6764, 0.637], ["O", 0.4468, 0.4185, 0.8554]]}, "definitions": "The barrier for holes is the channel's valence edge less the insulator's, and that for electrons is the insulator's conduction edge less the channel's. By our own rule, the glass's valence edge passes over one filled level for every 20 anions, which in oxides usually puts it 0.2 to 0.7 eV under the highest, and with nitrogen can put it further. Its conduction edge passes over up to as many empty levels that are spread over fewer than ten atoms.", "run_times": ["r²SCAN and HSE06 on the channel's crystal (8 atoms): 8 s on 16 vCPUs (Intel Xeon).", "melt, quench and vibrations of the glass with PET-MAD, 6 runs (100 atoms): 1,603 to 2,159 s each on 4 vCPUs (AMD EPYC).", "r²SCAN relaxation of the glass in the DFT code, 6 runs (100 atoms): 119 to 457 s each on 16 vCPUs (AMD EPYC, Intel Xeon).", "levels of the glass in the DFT code, once with HSE06 and twice with dielectric-dependent PBE0, 6 runs (100 atoms): 349 to 1,596 s each on 16 vCPUs (AMD EPYC, Intel Xeon).", "melt and quench of the insulator on the channel with PET-MAD, 10 runs (270 atoms): 560 to 1,068 s each on 16 vCPUs (AMD EPYC, Intel Xeon).", "r²SCAN relaxation of the stack in the DFT code, 10 runs (366 atoms): 232 to 871 s each on 16 vCPUs (Intel Xeon)."]}